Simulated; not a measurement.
{"formula": "Ag2MgSiSe3S", "space_group": "Cm", "property": "point defect", "of": {"defect": "Se vacancy", "site": ["Se", "2a", 0.6573, 0, 0.2548]}, "method": {"name": "HSE06 supercell at one k-point, with the atoms held where r²SCAN left them after a search in PBEsol, and corrected for its size", "program": "VASP 6.6.1, with our DFT code for the band gap and the permittivities, and pydefect 0.10.1 for the correction", "known_error": "Seven anion vacancies' levels were 0.5 eV from measured ones on average."}, "notes": ["Only the nearest neighbours are listed, so longer bonds may be left out.", "The remaining notes are on the crystal's structure and ground state.", "r²SCAN puts Cu's and Ag's filled d levels too high, so such a compound's gap is typically 0.6 to 1.1 eV too narrow, and can close."], "values": {"host_band_gap_eV": 1.9, "stable_charges": [2, 0, -1], "transition_levels": [{"charges": "+2/0", "above_valence_band_eV": 0.52, "below_conduction_band_eV": 1.38}, {"charges": "0/-1", "above_valence_band_eV": 1.58, "below_conduction_band_eV": 0.32}]}, "structure": {"cell": {"a": 7.998, "b": 8.095, "c": 7.183, "beta": 123.52}, "sites": [["Ag", "4b", 0, 0.2327, 0], ["Mg", "2a", 0.4898, 0, 0.482], ["Si", "2a", 1.0006, 0, 0.4858], ["Se", "2a", 0.6573, 0, 0.2548], ["Se", "4b", 0.1082, 0.2273, 0.7121], ["S", "2a", 0.1167, 0, 0.2787]], "relaxed_in": "r²SCAN", "starting_structure": "a calculated one from the Open Quantum Materials Database"}, "ground_state": {"method": "r²SCAN", "program": "our DFT code", "energy_above_hull_meV_per_atom": 54, "magnetic_order": "none"}, "notes_on_the_results": {"notes": ["Charges from +2 to −2 were calculated, in a supercell of 48 atoms whose images lie 10.8 Å apart. There, at one mean-value k-point, away from Γ, VASP relaxed 15 defect structures with PBEsol, and then, with r²SCAN, the best at each charge that the defect held. A relaxation stops, often at its first step in the second functional, once it is predicted to gain under 4 meV more in the first or 8 meV in the second, and that gain is counted. One that runs out of steps may have up to 50 meV left. The size correction (after Kumagai and Oba) uses a static permittivity of 8.3 to 8.6 by axis. Of two sites it is on the one that is lowest at a charge of +2, by 0.14 eV in PBEsol. Its other charges were started only there, and on another site its levels may differ.", "VASP then ran HSE06 on five of the defect's structures and on the perfect cell, with the atoms held. Those are the states that were stable in r²SCAN or might become so, and the hybrid hasn't tested any other charge. The valence-band top is the perfect cell's highest level, moved by r²SCAN's step from its k-point to the true top, and the gap of 1.9 eV is HSE06's by our DFT code.", "As the Fermi level rises through the gap, the defect's charge goes from +2 to 0, then −1. (+2/0) lies 0.52 eV above the valence-band top and 1.38 eV below the conduction-band bottom. It takes more than one electron at once (negative U), and there the charge +1 lies 0.23 eV higher. (0/−1) lies 1.58 eV above the valence-band top and 0.32 eV below the conduction-band bottom.", "Counting from the valence-band top, the study from r²SCAN's energies, in the same gap, has (+2/0) at 0.45 eV; (0/−1) at 1.44 eV.", "At a charge of +2, one Mg atom nearby moves 1.3 Å away from the site, and then has 1 S at 2.40 Å and 2 Se at 2.56 Å. At a charge of 0, one Ag atom nearby moves 1.9 Å towards the site, and then has 1 Si at 2.52 Å, 1 S at 2.52 Å and 1 Ag at 2.70 Å, while one other Ag atom moves 1.9 Å towards the site. At a charge of −1, with one unpaired electron and 59% of the atoms' spin on two Ag, one Si and one Mg, one Ag atom nearby moves 1.9 Å towards the site, and then has 1 Si at 2.50 Å, 1 S at 2.68 Å, 1 Ag at 2.72 Å and 1 Mg at 2.84 Å, while one other Ag atom moves 1.2 Å towards the site."]}, "run_times": {"this_property": ["Our DFT code, r²SCAN single point (8 atoms, 60 k-points): 12 s on 4 vCPUs (AMD EPYC).", "Our DFT code, HSE06 single point with band energies (8 atoms, 75 k-points, bands at 1 k-point): 1.7 min on 16 vCPUs (AMD EPYC).", "Our DFT code, r²SCAN single point with band energies (8 atoms, 100 k-points, bands at 4 k-points): 18 s on 4 vCPUs (AMD EPYC).", "Our DFT code, r²SCAN DFPT Γ-point phonons, permittivity and Born charges with their ground state (8 atoms, 128 k-points, further k-points of its own for the field's response): 88 s on 16 vCPUs (AMD EPYC).", "pydefect, finite-size charge corrections, 20 runs: 2 to 3 s each on 4 vCPUs, summing to 44 s.", "Its runs, timed or not, include those on the perfect crystal, and the semilocal search for the defect's structures."]}}